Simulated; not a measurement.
{"formula": "K2Na2Sb2F10·3H2O", "space_group": "Cmcm", "property": "a calculation that gave no result", "of": {"calculation": "Bader's analysis"}, "method": {"name": "Bader's analysis, for the crystal as relaxed in r²SCAN", "program": "dft"}, "notes": ["The remaining notes are on the crystal's structure and ground state.", "The gap in r²SCAN is typically 20 to 30% too narrow, by our tests."], "structure": {"cell": {"a": 8.488, "b": 8.591, "c": 17.304}, "sites": [["K", "8e", 0.2379, 0, 0], ["Na", "8f", 0, 0.2598, 0.1164], ["Sb", "8f", 0, 0.259, 0.6319], ["O", "4c", 0, 0.3223, 0.25], ["O", "8g", 0.2376, 0.0152, 0.25], ["H", "8g", 0.0923, 0.3906, 0.25], ["H", "16h", 0.169, 0.0268, 0.2056], ["F", "8f", 0, 0.0055, 0.6282], ["F", "8f", 0, 0.2149, 0.5185], ["F", "8f", 0, 0.4826, 0.5893], ["F", "16h", 0.2384, 0.2527, 0.6033]], "relaxed_in": "r²SCAN", "starting_structure": "a calculated one from the Materials Cloud three-dimensional crystals database, as copied in the data set Massive Atomic Diversity"}, "ground_state": {"method": "r²SCAN", "program": "dft", "energy_above_hull_meV_per_atom": 0, "magnetic_order": "none"}, "notes_on_the_results": {"notes": ["The DFT code has no result, since this run didn't finish."]}, "run_times": {"this_calculation": ["r²SCAN single point with Bader charges, stopped by an error, 3 runs (50 atoms, 72 k-points): 4.6 to 5.6 min each on 16 vCPUs (AMD EPYC), summing to 15 min."]}}